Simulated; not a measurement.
{"material": "amorphous Al₂Ba₂O₅ on monolayer MoS₂", "family": "amorphous insulators on monolayer channels", "design": {"channel": "MoS2", "host": "Al", "guest": "Ba", "share": 0.5, "nitrogen": 0}, "what": "one cell of amorphous Al₂Ba₂O₅", "formula": "Al24Ba24O60", "method": "Quenched from the melt with the learned potential PET-MAD, which also gave the vibrations, and relaxed with its cell in r²SCAN (our DFT code). The gap with vibrations is from one snapshot, so its difference from the gap at rest is noisy. A gap is at Γ. It passes over one filled level for every 20 anions, and up to as many empty ones that are spread over fewer than ten atoms. Our DFT code is version 0.2.0, and VASP is version 6.6.1, in our patched build r10. PET-MAD gives forces in two ways, as the gradient of its energy and by a quicker direct prediction, which needn't agree with it. This cell was quenched with the gradient, and the glasses in the method's own check against measurements with the direct forces. The optical permittivity is from r²SCAN in VASP.", "check_against_measurements": {"summary": "This method failed its check, against 20 barriers for holes by photoemission on MoS₂ and WS₂ of one or more layers. A change of insulator was 1.31 eV off (root mean square), where 0.5 was allowed and predicting no change gives 1.28. The values were 1.0 eV off, and the worst, one each of TiO₂ and ZnO, 2.5 eV. Three changes of channel on silica were 0.95 eV off, against 0.57. Six conduction edges by internal photoemission were from 0.4 eV too low to 1.4 eV too high. These figures are from before hydrogen was tethered to the anions in the melt. The channel's gap, which the barrier for electrons subtracts, is unchecked, as are the density, the permittivity and the bonds.", "properties": {}}, "caveats": ["By our own rule, a cell is partly crystallised if its cations' strongest Bragg peak is over half a perfect crystal's. Glassy ones have 0.15 to 0.4 of it, and some lie between.", "The hybrid's gaps of these glasses can miss those of real films by about 2 eV either way. Silica's is 9.9 eV against a measured 8.9 (Afanas'ev and Stesmans, 2000)."], "quench_ps": 13.8, "partly_crystallised": false, "density_g_cm3": 4.303, "optical_permittivity_zz": 2.967, "gap_ev": {"r2scan": 3.45, "hse06": 4.392, "dielectric_dependent_pbe0": 5.885, "dielectric_dependent_pbe0_with_vibrations": 5.683}, "cations": {"Al": {"anions_around": 4.042, "median_bond_angstrom": 1.773}, "Ba": {"anions_around": 5.792, "median_bond_angstrom": 2.726}}, "largest_force_left_ev_angstrom": 0.042, "structure_from_learned_potential": {"lattice_angstrom": [[12.409, 0.0, 0.0], [0.0, 12.409, 0.0], [0.0, 0.0, 12.409]], "sites_fractional": [["Ba", 0.5134, 0.0258, 0.5939], ["O", 0.7359, 0.5726, 0.9553], ["O", 0.8054, 0.646, 0.4914], ["Ba", 0.3276, 0.7996, 0.3419], ["Al", 0.043, 0.2672, 0.2033], ["Ba", 0.5484, 0.0802, 0.2974], ["O", 0.1874, 0.2793, 0.9229], ["Al", 0.1237, 0.7415, 0.0413], ["Al", 0.5293, 0.5608, 0.2454], ["O", 0.0271, 0.7922, 0.4381], ["Al", 0.632, 0.3472, 0.2201], ["O", 0.6324, 0.6581, 0.2484], ["Ba", 0.6923, 0.4575, 0.7811], ["Al", 0.8873, 0.5541, 0.5676], ["Al", 0.9207, 0.8791, 0.9524], ["Al", 0.317, 0.2544, 0.6239], ["Ba", 0.1068, 0.0059, 0.1131], ["Ba", 0.2719, 0.5435, 0.1635], ["Al", 0.7343, 0.1845, 0.7526], ["O", 0.8017, 0.9256, 0.012], ["O", 0.3195, 0.19, 0.7501], ["O", 0.7274, 0.4115, 0.1347], ["O", 0.5097, 0.3948, 0.9165], ["Ba", 0.8503, 0.0973, 0.2925], ["O", 0.1781, 0.6053, 0.3867], ["O", 0.0525, 0.4111, 0.2029], ["Al", 0.2547, 0.2506, 0.0476], ["O", 0.4142, 0.6132, 0.3033], ["O", 0.5782, 0.4451, 0.3109], ["O", 0.0304, 0.227, 0.3397], ["O", 0.4328, 0.7127, 0.5492], ["O", 0.0235, 0.6013, 0.5603], ["O", 0.3139, 0.8849, 0.6652], ["O", 0.9272, 0.4536, 0.0053], ["Ba", 0.6811, 0.9082, 0.8359], ["O", 0.2023, 0.7587, 0.5589], ["Ba", 0.7803, 0.5144, 0.3335], ["O", 0.5896, 0.4118, 0.5628], ["O", 0.1725, 0.2184, 0.1584], ["Al", 0.6179, 0.7975, 0.236], ["O", 0.4957, 0.514, 0.1171], ["Ba", 0.9309, 0.7636, 0.2426], ["O", 0.3916, 0.3742, 0.6579], ["Ba", 0.6308, 0.7539, 0.4944], ["Al", 0.107, 0.6808, 0.4799], ["Ba", 0.9835, 0.2649, 0.9168], ["O", 0.9483, 0.2004, 0.1198], ["Ba", 0.7369, 0.285, 0.4965], ["O", 0.8774, 0.8098, 0.8383], ["Al", 0.3544, 0.9251, 0.8002], ["O", 0.079, 0.9204, 0.6953], ["O", 0.0102, 0.9847, 0.9223], ["Al", 0.5138, 0.3092, 0.6172], ["O", 0.6915, 0.1025, 0.8579], ["O", 0.3458, 0.008, 0.2602], ["Ba", 0.3146, 0.4417, 0.8428], ["O", 0.1485, 0.9791, 0.4934], ["O", 0.5373, 0.8537, 0.3357], ["O", 0.0895, 0.6095, 0.0867], ["O", 0.0204, 0.9657, 0.2911], ["O", 0.2013, 0.2652, 0.547], ["O", 0.4771, 0.9909, 0.7893], ["Al", 0.3263, 0.7373, 0.6343], ["O", 0.997, 0.809, 0.0505], ["O", 0.6063, 0.2293, 0.6921], ["O", 0.6731, 0.0577, 0.1442], ["Ba", 0.0828, 0.4172, 0.4332], ["O", 0.3103, 0.1326, 0.9873], ["Al", 0.0271, 0.9325, 0.426], ["Al", 0.7812, 0.0179, 0.5546], ["Al", 0.7992, 0.5053, 0.0594], ["Ba", 0.7454, 0.2104, 0.0387], ["O", 0.3398, 0.6048, 0.9643], ["O", 0.547, 0.2844, 0.1248], ["Al", 0.9976, 0.5088, 0.1184], ["Ba", 0.4964, 0.1801, 0.8816], ["O", 0.8031, 0.2916, 0.8113], ["Al", 0.7091, 0.9274, 0.1138], ["O", 0.2188, 0.8086, 0.1225], ["Al", 0.2323, 0.152, 0.8549], ["O", 0.3777, 0.8142, 0.8842], ["O", 0.1006, 0.1323, 0.789], ["O", 0.6895, 0.0701, 0.4616], ["Al", 0.4775, 0.3874, 0.0542], ["Ba", 0.9066, 0.7936, 0.6352], ["O", 0.1537, 0.7302, 0.9036], ["Al", 0.1808, 0.8945, 0.6034], ["O", 0.8496, 0.5661, 0.7024], ["O", 0.7483, 0.861, 0.2353], ["Ba", 0.3811, 0.9351, 0.0727], ["O", 0.3066, 0.6523, 0.7424], ["O", 0.912, 0.987, 0.4968], ["Ba", 0.2297, 0.138, 0.3587], ["O", 0.8776, 0.5748, 0.1632], ["Ba", 0.5435, 0.6537, 0.9827], ["O", 0.8874, 0.4285, 0.5], ["O", 0.4332, 0.2088, 0.5448], ["O", 0.8106, 0.1256, 0.6461], ["Al", 0.2892, 0.7019, 0.8762], ["Ba", 0.0298, 0.149, 0.5988], ["Al", 0.0983, 0.991, 0.8153], ["O", 0.7022, 0.2545, 0.2975], ["O", 0.589, 0.8428, 0.0988], ["O", 0.7195, 0.9069, 0.6193], ["Ba", 0.9552, 0.6211, 0.8657], ["O", 0.2387, 0.9946, 0.8493], ["O", 0.3383, 0.3604, 0.0691], ["Ba", 0.4189, 0.5134, 0.4853]]}, "structure_after_r2scan": {"lattice_angstrom": [[12.271, 0.126, -0.142], [0.126, 12.416, -0.074], [-0.142, -0.074, 12.423]], "sites_fractional": [["Ba", 0.5132, 0.0323, 0.6086], ["O", 0.7412, 0.5621, 0.944], ["O", 0.8069, 0.6462, 0.4818], ["Ba", 0.3193, 0.8059, 0.3329], ["Al", 0.0452, 0.2701, 0.207], ["Ba", 0.5484, 0.0706, 0.2909], ["O", 0.1859, 0.2824, 0.9289], ["Al", 0.1266, 0.7429, 0.048], ["Al", 0.5467, 0.5549, 0.2521], ["O", 0.0304, 0.7867, 0.4363], ["Al", 0.6491, 0.3386, 0.2009], ["O", 0.6476, 0.6564, 0.2611], ["Ba", 0.6906, 0.4552, 0.7692], ["Al", 0.8826, 0.5561, 0.5673], ["Al", 0.9223, 0.8894, 0.9592], ["Al", 0.3077, 0.2539, 0.6312], ["Ba", 0.1226, 0.0079, 0.1214], ["Ba", 0.2847, 0.549, 0.1674], ["Al", 0.7329, 0.1854, 0.7441], ["O", 0.8035, 0.9418, 0.0213], ["O", 0.3197, 0.1909, 0.757], ["O", 0.7509, 0.3952, 0.1223], ["O", 0.5056, 0.4123, 0.9097], ["Ba", 0.8647, 0.0969, 0.2958], ["O", 0.1911, 0.5955, 0.4075], ["O", 0.0424, 0.4145, 0.2129], ["Al", 0.2591, 0.2573, 0.0529], ["O", 0.4316, 0.6042, 0.3154], ["O", 0.6103, 0.4351, 0.3001], ["O", 0.0321, 0.2268, 0.3419], ["O", 0.4368, 0.7213, 0.5608], ["O", 0.0216, 0.5996, 0.5624], ["O", 0.3137, 0.8899, 0.6743], ["O", 0.9427, 0.4543, 0.0004], ["Ba", 0.6792, 0.9043, 0.832], ["O", 0.2001, 0.7592, 0.5712], ["Ba", 0.8046, 0.5107, 0.3233], ["O", 0.5735, 0.4102, 0.555], ["O", 0.1799, 0.2302, 0.1657], ["Al", 0.6183, 0.7902, 0.2272], ["O", 0.5076, 0.5178, 0.12], ["Ba", 0.9213, 0.7707, 0.2392], ["O", 0.38, 0.3751, 0.6597], ["Ba", 0.6265, 0.7499, 0.481], ["Al", 0.1102, 0.6774, 0.4885], ["Ba", 0.9807, 0.261, 0.9223], ["O", 0.9554, 0.1936, 0.1245], ["Ba", 0.7183, 0.2893, 0.4783], ["O", 0.8759, 0.8183, 0.8458], ["Al", 0.3535, 0.9278, 0.8101], ["O", 0.0762, 0.9265, 0.7], ["O", 0.0097, 0.9941, 0.9286], ["Al", 0.5023, 0.3106, 0.6148], ["O", 0.6958, 0.098, 0.8442], ["O", 0.3318, 0.0077, 0.2605], ["Ba", 0.3056, 0.4435, 0.8446], ["O", 0.1486, 0.9771, 0.4981], ["O", 0.5239, 0.8499, 0.3118], ["O", 0.0948, 0.613, 0.0961], ["O", 0.0263, 0.9599, 0.2926], ["O", 0.1874, 0.2637, 0.5574], ["O", 0.4765, 0.9918, 0.804], ["Al", 0.329, 0.7434, 0.6445], ["O", 0.0005, 0.817, 0.0571], ["O", 0.6005, 0.2323, 0.6888], ["O", 0.6088, 0.0367, 0.0953], ["Ba", 0.081, 0.4143, 0.4434], ["O", 0.3163, 0.1383, 0.9934], ["Al", 0.0296, 0.9271, 0.4274], ["Al", 0.7763, 0.0167, 0.5473], ["Al", 0.8076, 0.4964, 0.0485], ["Ba", 0.7508, 0.1757, 0.0361], ["O", 0.3353, 0.6053, 0.97], ["O", 0.5576, 0.2885, 0.1024], ["Al", 0.0031, 0.512, 0.1186], ["Ba", 0.5017, 0.1829, 0.8924], ["O", 0.8032, 0.2899, 0.8063], ["Al", 0.6922, 0.9223, 0.1006], ["O", 0.227, 0.8032, 0.1306], ["Al", 0.2333, 0.1554, 0.8616], ["O", 0.3755, 0.8151, 0.8911], ["O", 0.0993, 0.1366, 0.793], ["O", 0.6802, 0.0686, 0.4556], ["Al", 0.4822, 0.3971, 0.0474], ["Ba", 0.9058, 0.7952, 0.6372], ["O", 0.1497, 0.7324, 0.909], ["Al", 0.1796, 0.897, 0.611], ["O", 0.841, 0.5809, 0.6989], ["O", 0.7344, 0.8788, 0.2316], ["Ba", 0.4001, 0.9377, 0.0736], ["O", 0.3103, 0.6547, 0.7485], ["O", 0.9093, 0.983, 0.4915], ["Ba", 0.2307, 0.1402, 0.3713], ["O", 0.8778, 0.5804, 0.1493], ["Ba", 0.5423, 0.6422, 0.9651], ["O", 0.8812, 0.4251, 0.5084], ["O", 0.4198, 0.2068, 0.5461], ["O", 0.8054, 0.1287, 0.6342], ["Al", 0.2866, 0.7041, 0.882], ["Ba", 0.0203, 0.1489, 0.6039], ["Al", 0.0963, 0.997, 0.8213], ["O", 0.7034, 0.2289, 0.2713], ["O", 0.5974, 0.8132, 0.0845], ["O", 0.7183, 0.908, 0.6154], ["Ba", 0.948, 0.6251, 0.8692], ["O", 0.2375, 0.9985, 0.8593], ["O", 0.3434, 0.368, 0.0673], ["Ba", 0.3936, 0.5276, 0.4965]]}, "run_times": ["r²SCAN and HSE06 on the channel in our DFT code, 2 runs (3 to 12 atoms): 8 to 30 s each on 16 vCPUs (AMD EPYC, Intel Xeon).", "melt and quench of the film with PET-MAD, 16 runs (129 atoms): 1,445 to 2,740 s each on 4 vCPUs (AMD EPYC, Intel Xeon).", "relaxation of the sheet on the film with PET-MAD and D3, 16 runs (165 atoms): 342 to 574 s each on 4 vCPUs (AMD EPYC).", "r²SCAN+rVV10 relaxation of the stack in our DFT code, 16 runs (165 atoms): 87 to 425 s each on 16 vCPUs (AMD EPYC, Intel Xeon).", "melt, quench and vibrations of the glass with PET-MAD, on its energy's gradient, 6 runs (108 atoms): 2,000 to 3,455 s each on 4 vCPUs (AMD EPYC, Intel Xeon).", "r²SCAN relaxation of the glass in our DFT code, 6 runs (108 atoms): 243 to 555 s each on 16 vCPUs (AMD EPYC, Intel Xeon).", "levels of the glass in our DFT code, once with HSE06 and twice with dielectric-dependent PBE0, 6 runs (108 atoms): 201 to 757 s each on 16 vCPUs (AMD EPYC, Intel Xeon)."]}